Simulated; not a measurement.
{"material": "amorphous SiO₂/largely crystalline HfO₂ with an oxide layer of 75% Li and 25% Ga", "family": "dipole layers between amorphous silica and largely crystalline hafnia", "design": {"dopant": "Li", "codopant": "Ga", "share": 25}, "added_cations_1e14_per_cm2": {"Ga": 1.81, "Li": 5.44}, "method": "Learned potentials made this structure. NEP89 quenched the two films, and PET-MAD relaxed them, and then, with every mass set to 25 u, melted the middle of the stack at 5000 K, held it at 3200 K for 4.5 ps, cooled it to 1400 K in 9 ps and then to 100 K, and relaxed it. r²SCAN at 500 eV (PAW, Γ point, dipole correction) then relaxed it for up to 12 steps, towards 0.12 eV/Å. Atoms tagged 0 stayed where the potentials put them, and those tagged 2 moved as one body. The undoped stacks' and crystalline oxides' values were calculated beforehand in the DFT code, with the same PAW files. A threshold shift is the vacuum step of a blank, which is the same stack with a layer of HfO₂, less this stack's.", "check_against_measurements": "This method missed its check: for six elements, differences between mean shifts were 0.32 V off, where 0.25 was allowed and predicting no change gives 0.44. That supports a large change's direction, and not its size. The other quantities are unchecked. No measured shift was compared for Ga. No measured shift was compared for Li.", "limits": "There is no silicon channel, gate metal or fixed charge, and the layer was put at the interface by hand. The potentials have no explicit long-range electrostatics. PET-MAD's energies favour large dipoles more than r²SCAN's do, so it probably exaggerates differences between layers. The slab's free faces can set its gap. The melt's height is fixed by an assumed volume for each oxide, which the added thickness mostly repeats.", "note": "This is one small glass. Its step scatters from glass to glass by 0.6 to 1.2 V, depending on the layer, so only the mean of many is a prediction. A state's shares are as the DFT code divides it among the atoms, and another division would give other shares.", "zero_of_the_shifts": "The blank only adds HfO₂ to HfO₂, which should shift nothing, yet its vacuum step lies 0.26 ± 0.05 V from that of the stack with no layer, for an unknown cause. So the zero of these shifts is unsure by about that much, and those from the blank were mostly more negative than the measured ones.", "threshold_shift_of_all_cells_V": {"mean": -0.715, "standard_error": 0.075, "cells": 126, "mean_from_the_stack_with_no_layer": -0.449}, "r2SCAN": {"vacuum_step_hafnia_less_silica_eV": -0.894, "slab_gap_eV": 4.405, "highest_filled_state_shares": {"O": 0.95, "Si": 0.0, "Hf": 0.03, "Li": 0.0, "Ga": 0.01}, "lowest_empty_state_shares": {"O": 0.42, "Si": 0.0, "Hf": 0.56, "Li": 0.0, "Ga": 0.01}, "threshold_shift_V": -0.133, "largest_force_left_eV_per_angstrom": 0.091, "dopants": {"Ga": {"effective_coordination_number": 4.81, "oxygen_bond_angstrom": 1.914, "share_of_its_oxygens_on_Si": 0.4, "share_of_its_oxygens_on_Hf": 0.8}, "Li": {"effective_coordination_number": 2.38, "oxygen_bond_angstrom": 1.961, "share_of_its_oxygens_on_Si": 0.6, "share_of_its_oxygens_on_Hf": 0.47}}, "Si_O_Si_bridges": 42, "oxygens_on_one_Si": 12, "O_O_bonds": 0}, "structure_from_the_learned_potentials": {"cell_angstrom": [10.5, 10.5, 28.0], "elements": "O Si O Si O O O O O O Si O Si O O O O Si O Si O O O Si O O Si O O O O Si Si Si O O Si O Si O O O O O O O Si Si Si O Si O Si Si O Si O O O O Si O Si Si O O O O O O Si O O Hf O O O O O O O Hf O O Hf O O Hf Hf Hf Hf O O O O O Hf O O O O O Hf O Hf Hf Hf O Hf O Hf Hf O O O Hf O Hf Hf O O O O Hf O O O O O O Hf O O Hf O O Hf O O Hf Hf O O O Li Li Ga Li Li O Ga Li O Li O O O O", "tags": "10001100010110110101101110011001111100011100111000100111100001000000010011211212221112221112221121211221212112211211211221221222211222112112221111111111111111", "positions_angstrom": [[1.027, 3.209, 10.407], [8.499, 0.38, 6.578], [6.005, 5.307, 8.171], [9.253, 5.872, 7.113], [8.213, 1.105, 14.742], [6.978, 3.811, 10.034], [2.183, 1.842, 8.359], [8.112, 10.235, 8.022], [0.698, 2.908, 6.439], [6.497, 8.83, 9.262], [9.8, 2.844, 7.286], [0.143, 5.82, 10.334], [0.998, 1.84, 9.494], [5.594, 0.103, 7.552], [2.602, 5.059, 11.441], [10.25, 3.757, 15.032], [1.512, 9.627, 8.028], [6.744, 7.972, 10.601], [10.091, 1.973, 8.622], [9.647, 7.078, 9.913], [4.39, 3.949, 10.006], [7.318, 10.379, 5.566], [6.466, 0.783, 10.047], [3.97, 4.091, 11.578], [6.829, 9.184, 11.775], [7.854, 5.862, 6.281], [1.434, 7.113, 6.264], [5.066, 0.576, 12.336], [2.551, 8.558, 10.047], [1.994, 0.681, 5.999], [9.397, 4.352, 7.652], [1.189, 9.358, 10.798], [4.373, 1.662, 13.351], [1.01, 4.672, 11.156], [0.316, 4.622, 12.61], [5.619, 6.928, 10.905], [5.011, 2.874, 6.364], [5.503, 6.865, 6.063], [4.252, 7.87, 6.071], [8.222, 7.186, 10.763], [1.422, 9.197, 12.359], [1.05, 0.457, 10.361], [9.069, 6.907, 8.377], [4.816, 9.271, 5.355], [10.443, 8.472, 10.18], [1.966, 8.998, 15.081], [6.446, 0.262, 11.61], [2.5, 8.381, 8.42], [2.096, 2.129, 6.755], [8.59, 2.023, 6.556], [3.316, 9.912, 15.348], [5.71, 4.23, 5.782], [5.738, 3.947, 9.047], [9.69, 3.833, 13.483], [7.597, 1.226, 12.184], [8.834, 1.011, 13.26], [0.896, 0.911, 14.763], [1.685, 7.072, 7.884], [0.053, 6.23, 6.146], [9.991, 10.393, 6.272], [1.025, 9.971, 6.498], [5.163, 4.746, 12.465], [6.66, 10.376, 8.734], [6.28, 5.552, 6.57], [3.852, 8.416, 7.538], [5.303, 1.534, 5.482], [3.381, 3.003, 6.329], [5.571, 2.79, 7.908], [1.128, 8.597, 5.669], [5.54, 2.484, 14.187], [5.718, 0.02, 5.929], [2.946, 6.941, 5.578], [9.707, 2.32, 12.857], [6.757, 2.056, 15.723], [6.406, 9.217, 20.825], [7.222, 7.862, 16.697], [4.402, 4.967, 18.84], [6.404, 3.97, 20.826], [2.787, 3.428, 15.262], [8.157, 3.644, 22.637], [8.156, 8.895, 22.638], [4.654, 5.084, 21.12], [2.817, 10.396, 16.854], [1.155, 0.202, 18.895], [8.948, 4.253, 17.072], [9.905, 9.218, 20.822], [1.163, 1.202, 22.585], [8.155, 10.333, 21.112], [3.01, 6.502, 18.488], [6.356, 1.177, 18.531], [6.385, 4.922, 14.092], [9.908, 1.244, 20.63], [4.657, 1.202, 22.584], [2.902, 3.971, 20.827], [6.603, 6.844, 14.163], [10.498, 3.038, 17.547], [4.656, 10.332, 21.112], [4.611, 0.268, 18.988], [1.153, 3.642, 22.645], [8.117, 0.104, 18.978], [9.938, 8.933, 15.449], [6.405, 6.494, 20.635], [2.905, 7.748, 22.216], [6.757, 0.258, 16.753], [2.905, 2.495, 22.212], [1.241, 2.444, 15.878], [9.906, 2.498, 22.213], [1.509, 7.843, 18.03], [0.911, 9.406, 16.976], [1.151, 8.895, 22.639], [1.155, 5.082, 21.119], [9.734, 1.462, 18.575], [4.607, 8.974, 15.237], [2.908, 1.248, 20.624], [8.005, 2.484, 17.96], [10.169, 6.672, 18.531], [4.651, 3.642, 22.64], [5.496, 7.362, 15.96], [8.416, 9.429, 16.735], [9.908, 3.967, 20.826], [8.148, 1.205, 22.582], [1.18, 5.463, 19.095], [1.161, 6.454, 22.588], [1.154, 10.334, 21.111], [2.641, 5.54, 16.824], [2.91, 6.498, 20.632], [2.904, 9.222, 20.83], [9.905, 6.494, 20.635], [8.157, 6.454, 22.59], [10.034, 5.878, 16.719], [3.885, 3.976, 16.914], [6.404, 1.244, 20.626], [4.656, 8.892, 22.638], [6.406, 7.746, 22.217], [5.178, 5.266, 15.738], [8.493, 5.308, 18.768], [9.906, 7.75, 22.214], [4.659, 7.429, 17.776], [5.422, 2.504, 17.241], [6.403, 2.497, 22.21], [8.157, 5.084, 21.117], [4.656, 6.451, 22.594], [9.956, 0.431, 16.964], [7.482, 3.926, 15.691], [6.089, 6.506, 18.767], [7.96, 2.503, 10.702], [2.908, 0.941, 18.573], [3.794, 7.139, 11.079], [6.754, 5.334, 11.124], [3.575, 0.727, 14.403], [0.534, 9.742, 13.952], [1.124, 5.582, 15.742], [9.442, 10.064, 12.992], [7.732, 8.158, 13.294], [2.601, 2.48, 17.629], [8.223, 4.494, 13.234], [9.615, 8.559, 18.043], [3.585, 2.688, 12.353]]}, "structure_after_r2SCAN": {"cell_angstrom": [10.5, 10.5, 28.0], "elements": "O Si O Si O O O O O O Si O Si O O O O Si O Si O O O Si O O Si O O O O Si Si Si O O Si O Si O O O O O O O Si Si Si O Si O Si Si O Si O O O O Si O Si Si O O O O O O Si O O Hf O O O O O O O Hf O O Hf O O Hf Hf Hf Hf O O O O O Hf O O O O O Hf O Hf Hf Hf O Hf O Hf Hf O O O Hf O Hf Hf O O O O Hf O O O O O O Hf O O Hf O O Hf O O Hf Hf O O O Li Li Ga Li Li O Ga Li O Li O O O O", "tags": "10001100010110110101101110011001111100011100111000100111100001000000010011211212221112221112221121211221212112211211211221221222211222112112221111111111111111", "positions_angstrom": [[1.011, 3.269, 10.352], [8.499, 0.38, 6.578], [6.005, 5.307, 8.171], [9.253, 5.872, 7.113], [8.154, 1.203, 14.684], [6.943, 3.819, 10.067], [2.183, 1.842, 8.359], [8.112, 10.235, 8.022], [0.698, 2.908, 6.439], [6.485, 8.835, 9.245], [9.8, 2.844, 7.286], [0.099, 5.882, 10.301], [0.994, 1.872, 9.484], [5.594, 0.103, 7.552], [2.549, 5.164, 11.334], [10.032, 3.819, 14.87], [1.512, 9.627, 8.028], [6.709, 8.016, 10.609], [10.091, 1.973, 8.622], [9.614, 7.139, 9.899], [4.346, 4.004, 9.926], [7.318, 10.379, 5.566], [6.401, 0.803, 10.008], [3.888, 4.168, 11.476], [6.729, 9.243, 11.758], [7.854, 5.862, 6.281], [1.434, 7.113, 6.264], [4.864, 0.598, 12.184], [2.537, 8.576, 10.044], [1.994, 0.681, 5.999], [9.397, 4.352, 7.652], [1.159, 9.393, 10.74], [4.213, 1.72, 13.183], [0.972, 4.733, 11.085], [0.274, 4.662, 12.536], [5.597, 6.951, 10.876], [5.011, 2.874, 6.364], [5.503, 6.865, 6.063], [4.252, 7.87, 6.071], [8.208, 7.272, 10.765], [1.316, 9.202, 12.304], [1.059, 0.498, 10.353], [9.069, 6.907, 8.377], [4.816, 9.271, 5.355], [10.415, 8.532, 10.099], [1.794, 9.127, 14.953], [6.301, 0.305, 11.56], [2.5, 8.381, 8.42], [2.096, 2.129, 6.755], [8.59, 2.023, 6.556], [3.136, 10.05, 15.179], [5.71, 4.23, 5.782], [5.738, 3.947, 9.047], [9.541, 3.948, 13.312], [7.363, 1.295, 12.23], [8.699, 1.103, 13.173], [0.694, 1.084, 14.459], [1.685, 7.072, 7.884], [0.053, 6.23, 6.146], [9.991, 10.393, 6.272], [1.025, 9.971, 6.498], [5.047, 4.834, 12.382], [6.66, 10.376, 8.734], [6.28, 5.552, 6.57], [3.852, 8.416, 7.538], [5.303, 1.534, 5.482], [3.381, 3.003, 6.329], [5.571, 2.79, 7.908], [1.128, 8.597, 5.669], [5.38, 2.505, 14.03], [5.718, 0.02, 5.929], [2.946, 6.941, 5.578], [9.455, 2.452, 12.633], [6.629, 2.219, 15.54], [6.248, 9.39, 20.603], [7.074, 8.096, 16.502], [4.253, 5.126, 18.619], [6.246, 4.144, 20.604], [2.53, 3.61, 15.073], [7.998, 3.818, 22.415], [7.998, 9.069, 22.416], [4.496, 5.258, 20.898], [2.634, 10.577, 16.663], [0.998, 0.363, 18.7], [8.812, 4.415, 16.857], [9.747, 9.392, 20.599], [1.004, 1.375, 22.362], [7.996, 10.506, 20.889], [2.865, 6.67, 18.279], [6.175, 1.352, 18.31], [6.288, 5.14, 13.944], [9.75, 1.417, 20.408], [4.498, 1.375, 22.362], [2.744, 4.145, 20.605], [6.54, 7.038, 14.016], [10.356, 3.215, 17.378], [4.498, 10.505, 20.89], [4.446, 0.435, 18.77], [0.995, 3.815, 22.423], [7.962, 0.278, 18.736], [9.754, 9.1, 15.245], [6.247, 6.668, 20.413], [2.746, 7.921, 21.994], [6.553, 0.424, 16.553], [2.746, 2.668, 21.99], [1.058, 2.527, 15.696], [9.747, 2.671, 21.99], [1.357, 8.007, 17.892], [0.743, 9.534, 16.812], [0.992, 9.068, 22.417], [0.997, 5.256, 20.897], [9.578, 1.639, 18.365], [4.434, 9.129, 15.043], [2.749, 1.422, 20.402], [7.849, 2.632, 17.683], [10.024, 6.831, 18.309], [4.493, 3.816, 22.418], [5.358, 7.55, 15.782], [8.256, 9.652, 16.548], [9.75, 4.14, 20.604], [7.99, 1.378, 22.36], [1.026, 5.614, 18.871], [1.003, 6.628, 22.366], [0.996, 10.508, 20.889], [2.507, 5.732, 16.607], [2.752, 6.671, 20.41], [2.745, 9.396, 20.608], [9.746, 6.667, 20.413], [7.999, 6.627, 22.368], [9.918, 6.024, 16.496], [3.706, 4.138, 16.692], [6.245, 1.418, 20.404], [4.498, 9.065, 22.416], [6.248, 7.919, 21.994], [5.034, 5.458, 15.539], [8.326, 5.474, 18.536], [9.747, 7.924, 21.992], [4.523, 7.596, 17.58], [5.272, 2.689, 17.025], [6.245, 2.67, 21.988], [7.999, 5.257, 20.895], [4.497, 6.625, 22.372], [9.88, 0.628, 16.758], [7.337, 4.106, 15.47], [5.937, 6.539, 18.54], [7.972, 2.698, 10.991], [2.742, 1.107, 18.376], [3.768, 7.166, 11.103], [6.762, 5.386, 11.076], [3.34, 0.856, 14.223], [0.378, 9.855, 13.797], [1.01, 5.631, 15.513], [9.3, 10.178, 12.802], [7.829, 8.336, 13.267], [2.457, 2.643, 17.43], [8.12, 4.674, 13.009], [9.471, 8.729, 17.824], [3.449, 2.767, 12.2]]}, "run_times": ["melt and quench of 2 cells with the learned potential PET-MAD, 64 runs (158 atoms): 2,067 to 6,569 s each on 4 vCPUs (AMD EPYC, Intel Xeon).", "r²SCAN relaxation, 126 runs (158 atoms): 96 to 869 s each on 16 vCPUs (AMD EPYC, Intel Xeon).", "HSE06 single point, 4 runs (158 atoms): 362 to 880 s each on 16 vCPUs (AMD EPYC, Intel Xeon)."]}